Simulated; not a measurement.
{"formula": "SrCaHf2O6", "space_group": "Imm2", "property": "band gap under pressure", "method": {"name": "r²SCAN, from cells of slightly less and more volume with the shape and atoms relaxed, at 0 K", "program": "dft", "known_error": "In our tests of r²SCAN on nine mostly stiff crystals without moments, the gap's dE/d ln V was on average 1.0 eV from the measured one and its dE/dP 7 meV per GPa, though a soft crystal's error per GPa can be many times that."}, "notes": ["The slopes leave out spin–orbit coupling, which can change them.", "The remaining notes are on the crystal's structure and ground state.", "The gap in r²SCAN is typically 20 to 30% too narrow, by our tests."], "structure": {"cell": {"a": 5.761, "b": 8.043, "c": 5.729}, "sites": [["Sr", "2a", 0, 0, 0], ["Ca", "2b", 0, 0.5, 0.0335], ["Hf", "4d", 0, 0.2501, 0.5109], ["O", "2a", 0, 0, 0.4262], ["O", "2b", 0, 0.5, 0.618], ["O", "8e", 0.2414, 0.303, 0.2502]], "relaxed_in": "r²SCAN", "starting_structure": "a calculated one, made by putting other elements into a structure from the Materials Project or the Crystallography Open Database and relaxing it with the learned potential PET-OMat"}, "values": {"gap_slope_with_pressure_meV_per_GPa": 6.8, "gap_slope_with_log_volume_eV": -1.16, "least_direct_gap_slope_with_log_volume_eV": -1.16, "hydrostatic_bulk_modulus_GPa": 170}, "ground_state": {"method": "r²SCAN", "program": "dft", "energy_above_hull_meV_per_atom": 20, "band_gap_eV": 4.7, "band_gap_with_spin_orbit_eV": 4.65, "magnetic_order": "none"}, "notes_on_the_results": {"notes": ["With 2% less and more volume (steps of 0.02 in ln V), and the shape and atoms relaxed, the pressure changes by +3.53 and −3.25 GPa, which is a bulk modulus of 170 GPa. Each 1% of volume changes a by 0.36%, b by 0.38% and c by 0.26%.", "The r²SCAN gap changes by +22 meV when squeezed and by −24 meV when stretched, so dE/d ln V is −1.16 eV and dE/dP is 6.8 meV per GPa.", "The gap stays direct, so the least direct gap has nearly the same slope."]}, "run_times": {"this_property": ["r²SCAN relaxation in a fixed cell, 6 runs (10 atoms, 300 k-points): from 11 s (2 steps) to 18 s (5 steps) on 16 vCPUs (AMD EPYC), summing to 87 s.", "r²SCAN single point with band energies, 3 runs (10 atoms, 4×4×4 k-mesh, bands at 55 k-points): 16 to 17 s each on 4 vCPUs (AMD EPYC), summing to 49 s.", "Together these used 26 vCPU-minutes."]}}